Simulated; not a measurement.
{"formula": "C12H9ClFNO3", "space_group": "P-1", "property": "relaxed structure and formation energy", "method": {"name": "r²SCAN+rVV10", "program": "dft", "known_error": "On molecular and organic crystals with hydrogen in our tests, none with a Hubbard U, it put 14 formation energies 0.1 eV per atom below their measured enthalpies, and made volumes 5% too small, on average. Its competing phases and elements may have used any of our builds. Put on one zero, their energies agreed within 0.13 meV per atom in nine of ten, but about one magnetic run in fifty ended in another state."}, "notes": ["The hull is built from a list of measured and predicted phases of these elements, in the same method. Most of those were relaxed by a learned potential and then loosely by DFT, which in a few left the potential's cell as it was.", "The formation energy leaves out zero-point energy, which matters with so much hydrogen.", "The cohesive energy is relative to free atoms, and not to free molecules.", "An organic compound can lie far above the hull and still keep, since its bonds change only over high barriers.", "The groups are judged by their atoms' distances, and leave out bonds to metals.", "A label such as C1 counts that element's sites, in the structure's order.", "The formation energy is relative to graphite, H₂ molecules, O₂ molecules, N₂ molecules, Cl₂ molecules and F₂ molecules.", "Our list of phases has no other structure of this formula, so none was compared.", "In a crystal of molecules, the gap in r²SCAN+rVV10 was typically 35 to 45% narrower than by G₀W₀ in our tests."], "structure": {"cell": {"a": 6.921, "b": 8.728, "c": 9.313, "alpha": 70.31, "beta": 77.01, "gamma": 82.69}, "sites": [["C", "2i", 0.1298, 0.1492, 0.315], ["C", "2i", 0.1572, 0.2082, 0.0369], ["C", "2i", 0.1743, 0.2303, 0.7636], ["C", "2i", 0.1956, 0.3019, 0.8823], ["C", "2i", 0.2168, 0.4211, 0.1223], ["C", "2i", 0.2457, 0.4676, 0.8394], ["C", "2i", 0.226, 0.4795, 0.2432], ["C", "2i", 0.2556, 0.5248, 0.9669], ["C", "2i", 0.2783, 0.6372, 0.2081], ["C", "2i", 0.3046, 0.6853, 0.9343], ["C", "2i", 0.3189, 0.0886, 0.3792], ["C", "2i", 0.3186, 0.7391, 0.0535], ["H", "2i", 0.025, 0.2125, 0.3858], ["H", "2i", 0.0553, 0.0482, 0.3112], ["H", "2i", 0.1123, 0.0846, 0.0701], ["H", "2i", 0.1953, 0.4047, 0.3638], ["H", "2i", 0.2468, 0.4382, 0.6215], ["H", "2i", 0.2811, 0.0011, 0.4956], ["H", "2i", 0.3317, 0.7653, 0.8152], ["H", "2i", 0.3921, 0.1865, 0.3903], ["H", "2i", 0.4227, 0.0276, 0.306], ["O", "2i", 0.1256, 0.0916, 0.7942], ["O", "2i", 0.2101, 0.3302, 0.618], ["O", "2i", 0.2783, 0.5607, 0.7009], ["N", "2i", 0.1679, 0.2619, 0.1534], ["Cl", "2i", 0.2979, 0.7094, 0.3534], ["F", "2i", 0.3736, 0.8894, 0.0239]], "relaxed_in": "r²SCAN+rVV10", "before_relaxation": {"source": "a measured one from the Crystallography Open Database", "space_group": "P-1", "cell": {"a": 7.145, "b": 8.915, "c": 9.375, "alpha": 71.9, "beta": 80.03, "gamma": 85.11}, "sites": [["C", "2i", 0.1363, 0.1559, 0.3083], ["C", "2i", 0.1563, 0.2135, 0.0334], ["C", "2i", 0.1621, 0.2321, 0.7652], ["C", "2i", 0.1873, 0.3047, 0.8844], ["C", "2i", 0.2205, 0.4217, 0.1238], ["C", "2i", 0.2353, 0.4664, 0.8457], ["C", "2i", 0.238, 0.4789, 0.2447], ["C", "2i", 0.2529, 0.5222, 0.9741], ["C", "2i", 0.2888, 0.6314, 0.2141], ["C", "2i", 0.3019, 0.6796, 0.9464], ["C", "2i", 0.3179, 0.0951, 0.3723], ["C", "2i", 0.3207, 0.7311, 0.0657], ["H", "2i", 0.0579, 0.2103, 0.3735], ["H", "2i", 0.0666, 0.067, 0.3089], ["H", "2i", 0.1232, 0.1093, 0.0543], ["H", "2i", 0.2152, 0.4136, 0.3444], ["H", "2i", 0.2153, 0.4161, 0.6244], ["H", "2i", 0.288, 0.0227, 0.4724], ["H", "2i", 0.3212, 0.7477, 0.8477], ["H", "2i", 0.3843, 0.1821, 0.3772], ["H", "2i", 0.3968, 0.042, 0.3078], ["O", "2i", 0.1176, 0.0974, 0.7928], ["O", "2i", 0.1907, 0.3282, 0.6237], ["O", "2i", 0.2612, 0.5575, 0.7123], ["N", "2i", 0.1708, 0.2654, 0.1509], ["Cl", "2i", 0.3154, 0.7014, 0.3615], ["F", "2i", 0.372, 0.8803, 0.0401]]}}, "values": {"formation_energy_eV_per_atom": -0.358, "energy_above_hull_meV_per_atom": 247, "cohesive_energy_eV_per_atom": 5.14, "band_gap_eV": 2.78, "gap_is_direct": false, "least_direct_gap_eV": 2.9, "density_g_per_cm3": 1.74, "volume_Å3_per_atom": 9.54, "magnetic_order": "none", "covalent_groups_of_non_metals_per_formula_unit": {"C12H9ClFNO3": 1}, "dimensions_of_bonding": 0, "is_polar": false, "nearest_neighbours_Å": {"H–O": 1.02, "C–H": 1.08, "C–O": 1.22, "C–F": 1.33, "C–N": 1.34, "C–C": 1.37, "C–Cl": 1.71}, "neighbours": {"C1": "2 H at 1.09 Å (108° apart), 1 N at 1.48 Å and 1 C at 1.52 Å (N–C–C 113°)", "C2": "1 H at 1.08 Å, 1 N at 1.34 Å and 1 C at 1.38 Å (N–C–C 124°)", "C3": "2 O at 1.22 and 1.33 Å (121° apart) and 1 C at 1.48 Å", "C4 and C8": "3 C at 1.38 to 1.48 Å", "C5": "1 N at 1.39 Å and 2 C at 1.40 and 1.41 Å", "C6": "1 O at 1.26 Å and 2 C at 1.43 and 1.45 Å", "C7 and C10": "1 H at 1.08 Å and 2 C at 1.37 to 1.40 Å (C–C–C 119 to 120°)", "C9": "2 C at 1.38 and 1.40 Å (121° apart) and 1 Cl at 1.71 Å", "C11": "3 H at 1.09 Å and 1 C at 1.52 Å", "C12": "1 F at 1.33 Å and 2 C at 1.37 and 1.40 Å", "H1, H2, H3, H4, H6, H7, H8 and H9": "1 C at 1.08 to 1.09 Å", "H5": "1 O at 1.02 Å, facing 1 O at 1.55 Å (O–H···O 156°)", "O1 and O3": "1 C at 1.22 to 1.26 Å", "O2": "1 H at 1.02 Å and 1 C at 1.33 Å", "N": "3 C (1 at 1.34, 1 at 1.39 and 1 at 1.48 Å)", "Cl": "1 C at 1.71 Å", "F": "1 C at 1.33 Å"}, "lowest_mixture_of_other_formulas": [{"formula": "C", "share_of_atoms": 0.426}, {"formula": "NH4Cl", "space_group": "P-43m", "share_of_atoms": 0.222, "formation_energy_eV_per_atom": -0.706, "structure_is_from": "the Materials Project"}, {"formula": "(H3O)F", "space_group": "Pnma", "share_of_atoms": 0.185, "formation_energy_eV_per_atom": -1.363, "structure_is_from": "the Materials Project"}, {"formula": "H2O", "space_group": "R-3", "share_of_atoms": 0.111, "formation_energy_eV_per_atom": -1.067, "structure_is_from": "the Materials Project"}, {"formula": "CO2", "space_group": "Pa-3", "share_of_atoms": 0.056, "formation_energy_eV_per_atom": -1.384, "structure_is_from": "the Materials Project"}], "energy_above_that_mixture_meV_per_atom": 247}, "measured": ["Measured at an unlisted temperature: a = 7.145 Å, b = 8.915 Å, c = 9.375 Å, α = 71.90°, β = 80.03° and γ = 85.11° (Song et al., Acta Crystallographica E, 2004; COD 2203682). The relaxed volume is 7.8% smaller. In the measured cell, the relaxed fractional coordinates put every atom but H within 0.16 Å of its measured place, and every H within 0.31 Å. A measured place of H is often rough, above all where it was found with X-rays, which hardly see H and put it too near the atom that it is bonded to."], "notes_on_the_results": {"notes": ["DFT reaches this structure both by itself and after a learned potential has taken the relaxation's first steps. No distortion of lower symmetry was looked for, except any that an order of spins or orbitals brings, so the crystal may be unstable against one.", "Its volume ends 8% smaller than in the measured structure from which it began. The calculation leaves out thermal and zero-point expansion.", "The strongest bonds, judged by their lengths, form separate C₁₂H₉O₃NClF groups, and the shortest contact between those is H–O at 2.25 Å. Between atoms other than H it is F–F at 2.63 Å.", "No moments survive from a start with parallel spins.", "The band gap is indirect, from the zone-boundary point k = (0.5, 0, 0) to the zone-boundary point k = (0, 0.5, 0). The least direct gap lies at the zone-boundary point k = (0, 0.5, 0). Here k is in the reciprocal axes of the conventional cell."]}, "run_times": {"relaxation_and_ground_state": ["The learned potential PET-MAD, first guess at the structure, which DFT may not use (54 atoms): 38 s on 4 vCPUs (AMD EPYC).", "r²SCAN+rVV10 single point, 2 runs (54 atoms, 24 k-points, spin-polarised): 14 to 19 s each on 16 vCPUs.", "r²SCAN+rVV10 relaxation, 5 runs (54 atoms): from 10 s (24 k-points, 2 steps) to 43 s (24 k-points, 16 steps) on 16 vCPUs (AMD EPYC), summing to 1.9 min.", "r²SCAN+rVV10 single point with band energies, 2 runs (54 atoms, 24 k-points): 12 s (bands at 37 k-points) and 21 s (bands at 85 k-points) on 16 vCPUs (AMD EPYC).", "Together these used 50 vCPU-minutes."]}}